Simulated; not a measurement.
{"formula": "La6Al3Se14", "space_group": "P3", "property": "plasma frequency and Fermi velocity", "method": {"name": "r²SCAN+rVV10", "program": "The DFT code and BoltzTraP2 26.3.1", "known_error": "In our tests on 28 metals, its plasma frequencies missed the measured ones by 13% in the median and were mostly too high, most of all in the magnets Fe and FeSn, at 1.7 and 2.6 times the measured."}, "notes": ["BoltzTraP2 interpolated the bands from 175 irreducible k-points. The sums over the Fermi surface are at 300 K, without spin–orbit coupling. The plasma frequency is Drude's, unscreened. All electrons are taken to have one mean free path λ, which isn't calculated. Correlations that make electrons heavier are left out."], "caution": "The crystal's structure or ground state is in some doubt; see the notes after the results.", "structure": {"cell": {"a": 10.626, "c": 6.151}, "sites": [["La", "3d", 0.0339, 0.4742, 0], ["La", "3d", 0.2978, 0.1934, 0.5001], ["Al", "1a", 0, 0, 0.0849], ["Al", "1b", "1/3", "2/3", 0.5896], ["Al", "1c", "2/3", "1/3", 0.7298], ["Se", "1a", 0, 0, 0.7052], ["Se", "1b", "1/3", "2/3", 0.2087], ["Se", "3d", 0.0894, 0.239, 0.2264], ["Se", "3d", 0.186, 0.7584, 0.7302], ["Se", "3d", 0.4306, 0.2416, 0.9622], ["Se", "3d", 0.5185, 0.0959, 0.4986]], "relaxed_in": "r²SCAN+rVV10", "starting_structure": "a calculated one from the Alexandria database"}, "values": {"plasma_frequency_eV": 1.05, "rms_fermi_velocity_1e5_m_per_s": 1.8, "resistivity_times_mean_free_path_1e-16_ohm_m2": 87.4, "lowest_plasma_frequency_eV": 0.85, "highest_plasma_frequency_eV": 1.36, "resistivity_times_mean_free_path_along_best_axis_1e-16_ohm_m2": 52.9, "resistivity_times_mean_free_path_along_worst_axis_1e-16_ohm_m2": 130}, "ground_state": {"method": "r²SCAN+rVV10", "program": "dft", "energy_above_hull_meV_per_atom": 32, "magnetic_order": "none"}, "notes_on_the_results": {"notes": ["The plasma frequency is 0.85 eV in the ab plane and 1.36 along c, with a root mean square of 1.05. On their own k-mesh, these sums have 0.34 states per eV and atom at the Fermi level.", "The resistivity times λ is 130 × 10⁻¹⁶ Ω m² in the ab plane and 52.9 along c, with a harmonic mean of 87.4.", "The remaining notes are on the crystal's structure and ground state.", "The ground state's Fermi level lies about 0.3 eV below a gap of about 1.9 eV, with 1 hole between them for every 23 atoms. A functional without exact exchange, or a high symmetry, can spread out a carrier that the real crystal traps."]}, "run_times": {"this_property": ["r²SCAN+rVV10 single point with band energies, 5 runs (23 atoms, 112 k-points): from 29 s (bands at 34 k-points) to 2.5 min (bands at 320 k-points) on 16 vCPUs (AMD EPYC), summing to 7.2 min.", "BoltzTraP2, band interpolation and Boltzmann transport, 3 runs (23 atoms, 6 bands): from 2 s (34 irreducible k-points) to 3 s (175 irreducible k-points) on 4 vCPUs (AMD EPYC), summing to 7 s.", "Together these used 1.9 vCPU-hours."]}}